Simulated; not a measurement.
{"title": "Diffusion of Nb through hexagonal VN, by V vacancies", "series": ["Guests in hexagonal VN, on the V site", "Nb in conducting nitrides, on a metal's site"], "method": "Plane-wave PAW DFT in our DFT code, in a neutral periodic cell of the ideal crystal, of fixed size, at 0 K, with no zero-point energy or spin–orbit coupling. The learned potential PET-OMat-S 1.0 proposed starting structures, and gives none of the values. r²SCAN relaxed them with quicker settings: a 2×2×2 k-mesh, a smearing of 0.2 eV, coarser grids, larger cores for a host's late metals, and plane waves that fade out around 390 eV. r²SCAN's energies are single points at those structures, on a 6×6×6 mesh (interpolated from a coarser one) with that cutoff at 510 eV and a search for lower electronic and magnetic states, and are extrapolated from a smearing of 0.1 eV to none. PBEsol, RPBE and optB86b-vdW gave single points on the coarse mesh, with spin only where r²SCAN has moments and with those structures stretched to each one's own lattice, and take r²SCAN's correction for the mesh.", "search": "The potential found 8 forms and tried 29 paths between them. r²SCAN then made 6 relaxations, screened the saddles that could matter by single points, and made 6 climbing-image elastic bands, from bent starts. No saddle's vibrations were calculated. The search allows one vacancy, within 4.8 Å of the guest, and at most one host atom on a wrong site, so it leaves out clusters of vacancies. This is diffusion through the perfect lattice, while in a real film grain boundaries are often much faster.", "definitions": "The migration barrier is the highest saddle of the lowest path found on which the guest can travel without end, over the defect's lowest form. The pair has to travel as a whole, so the vacancy must also get round the guest, or leave it and come back. A binding energy is positive where the two attract. The activation energies are the highest saddle over the lone guest on its site, with and without the cost of making the vacancy, and hold at low temperature while few guests are paired. But where a vacancy costs less than the binding energy, most guests on these sites are paired in equilibrium, so the one with equilibrium vacancies counts from the pair, and equals the migration barrier. Clusters aren't allowed for. A guest that prefers another sort of site has to pay that difference too. A removed host atom goes to a reservoir at either of two limits. Each is where the host meets that pure element (body-centred cubic V; N₂ gas) or, if that comes first, where the other element's vacancies cost nothing. Each method has its own limits, which are named as in r²SCAN. These are outer bounds, which ignore antisites, the host's other compounds and any that the guest would form. A relaxation volume is by how much the defect would swell the crystal at a fixed shape (which the bulk modulus also assumes), and directions are on the conventional cell's three axes.", "known_errors": "Against measurements, the main method's activation energies with equilibrium vacancies, taken at a pure element's chemical potential or midway between the two and not at these records' narrower limits, were 51% off on average (2.25 eV, and at worst 101% too high, for Mo in MoSi₂) for 10 cases in TiC, ZrC, NbC, NiAl, MoSi₂, TiSi₂, CoSi₂ and TiN, and 9 were too high. That misses our mark for the values. The other functionals erred alike. The cell's size and the search's limits explain a part. The rest, which wasn't tested, is probably that real samples are off stoichiometry, and diffuse by clusters of defects or along boundaries. So diffusion in a real film may be many decades faster. The barrier wasn't checked apart from the other terms. In tests, a final mesh 1.6 times as dense moved 9 barriers by 0.01 eV on average (0.4% of their size, and 0.03 eV at most), and 21 vacancies' formation energies by 0.03 eV on average (1.4% of their size, and 0.13 eV at most). Cells of twice the size moved 14 barriers by 0.09 eV on average (3.0% of their size, and 0.39 eV at most), and 12 vacancies' formation energies by 0.07 eV on average (2.3% of their size, and 0.29 eV at most). VASP in our DFT code's place moved 7 barriers by 0.01 eV on average (0.3% of their size, and 0.02 eV at most), and 4 vacancies' formation energies by 0.01 eV on average (0.3% of their size, and 0.02 eV at most). The search can miss a lower path or form. Of 53 routes that a test searched again, twice as hard and with other potentials, 4 ended with a saddle or a resting form over 0.1 eV lower, and 2 with one that much higher, by up to 23% of the barrier. Binding energies are less sure in proportion. The denser mesh moved 7 of them by 0.03 eV on average (9% of their size, and 0.06 eV at most), and the larger cells moved 10 by 0.04 eV (10%, and 0.14 eV at most).", "host": {"name": "hexagonal VN", "structure": "WC type", "space_group": "P-6m2 (187)", "r²SCAN lattice constants, Å": [2.728, 2.728, 2.633], "r²SCAN bulk modulus, GPa": 359, "supercell": "128 sites, at least 10.53 Å from their images", "formation energy, eV per atom": {"r²SCAN": -1.35, "PBEsol": -1.38, "RPBE": -0.97, "optB86b-vdW": -1.37}, "r²SCAN mean Bader charges, e": {"V": 1.49, "N": -1.49}, "r²SCAN chemical potentials, in eV from the pure elements'": {"V-rich": {"V": 0.0, "N": -2.71}, "N-rich": {"V": -2.71, "N": 0.0}}}, "values": {"migration barrier, eV": {"r²SCAN": 2.91, "PBEsol": 3.05, "RPBE": 2.85, "optB86b-vdW": 2.99}, "vacancy's formation energy, eV": {"against pure V": {"r²SCAN": 4.66, "PBEsol": 4.79, "RPBE": 4.03, "optB86b-vdW": 4.69}, "V-rich": {"r²SCAN": 4.66, "PBEsol": 4.79, "RPBE": 4.03, "optB86b-vdW": 4.69}, "N-rich": {"r²SCAN": 1.95, "PBEsol": 2.03, "RPBE": 2.08, "optB86b-vdW": 1.96}}, "activation energy with equilibrium vacancies, eV": {"V-rich": {"r²SCAN": 6.92, "PBEsol": 7.2, "RPBE": 6.31, "optB86b-vdW": 7.07}, "N-rich": {"r²SCAN": 4.21, "PBEsol": 4.45, "RPBE": 4.36, "optB86b-vdW": 4.34}}, "binding energy of the lowest pair, eV": {"r²SCAN": 0.65, "PBEsol": 0.64, "RPBE": 0.57, "optB86b-vdW": 0.61}, "activation energy at a fixed concentration of vacancies, eV": {"r²SCAN": 2.26, "PBEsol": 2.41, "RPBE": 2.28, "optB86b-vdW": 2.38}, "r²SCAN binding energy of a pair 4.72 Å apart, partly with the quicker settings, eV": 0.05, "the path's highest hop that moves the guest": {"in which": "the guest moves 2.58 Å", "its top over the lowest pair, eV": {"r²SCAN": 2.91, "PBEsol": 3.05, "RPBE": 2.85, "optB86b-vdW": 2.97}}, "directions": "That barrier is for travel within the (0 0 1) plane or any equivalent. A vacancy that goes further than 4.8 Å from the guest wasn't tried, and might open more directions at that barrier.", "migration barrier in all three dimensions (an upper bound), eV": {"r²SCAN": 3.49, "PBEsol": 3.32, "RPBE": 3.08, "optB86b-vdW": 3.31}, "agreement": "r²SCAN, PBEsol, RPBE and optB86b-vdW put the migration barrier from 2.85 to 3.05 eV, a spread of 7% of r²SCAN's value."}, "rates": {"about": "Each is log₁₀ of a rate in s⁻¹, as ν exp(−E/kT) with that functional's energy. ν is 5.8 THz, the frequency in a sine-shaped well of the limiting hop's r²SCAN height, length and mass. That leaves out the entropy and the number of equivalent hops, which can add two or more decades, and an error of 0.1 eV is 0.75 decades at 400 °C.", "one pair's passages over the highest saddle": {"100 °C": {"r²SCAN": -26.5, "PBEsol": -28.5, "RPBE": -25.7, "optB86b-vdW": -27.6}, "400 °C": {"r²SCAN": -9.0, "PBEsol": -10.1, "RPBE": -8.6, "optB86b-vdW": -9.6}, "800 °C": {"r²SCAN": -0.9, "PBEsol": -1.6, "RPBE": -0.6, "optB86b-vdW": -1.3}}}, "the lowest form, in r²SCAN": {"form": "The guest is on a site of V, 0.15 Å from its centre. Empty site: V (2.5 Å from the guest).", "guest's nearest atoms' distances, Å": {"N": [2.08, 2.08, 2.08, 2.17, 2.17, 2.17]}, "guest's Bader charge, e": 1.87, "guest's Bader volume, Å³": 10.4, "guest's moment, μB": 0.0, "relaxation volume, Å³": 2.7, "atoms around the guest (x y z from it, Å)": "N 0.00 1.73 1.15; N -1.50 -0.87 1.15; N 1.50 -0.87 1.15; N 1.38 -0.80 -1.48; N -1.38 -0.80 -1.48; N 0.00 1.59 -1.48; V -1.37 2.40 -0.15; V -2.76 -0.01 -0.15; V -1.39 -2.39 -0.15; V 1.37 2.40 -0.15; V 2.76 -0.01 -0.15; V 1.39 -2.39 -0.15; V 0.00 0.00 -2.80; N -2.73 1.57 1.18; N 0.00 -3.15 1.18; N 2.73 1.57 1.18; N 2.73 1.58 -1.47; N 0.00 -3.15 -1.47; N -2.73 1.58 -1.47"}, "the highest saddle, in r²SCAN": {"on a hop in which": "an atom of V moves 2.67 Å", "that atom's nearest atoms' distances, Å": {"N": [1.86, 1.86, 2.16, 2.16], "V": [2.28]}, "guest's nearest atoms' distances, Å": {"N": [2.09, 2.09, 2.11, 2.11, 2.12, 2.12], "V": [2.66, 2.66]}, "guest's Bader charge, e": 1.9, "guest's Bader volume, Å³": 10.1, "guest's moment, μB": -0.01, "relaxation volume, Å³": 6.0, "atoms around the guest (x y z from it, Å)": "N -0.07 1.59 -1.36; N -0.07 1.59 1.36; N -1.39 -0.86 -1.34; N -1.39 -0.86 1.34; N 1.40 -0.85 1.34; N 1.40 -0.85 -1.34; V -0.01 -0.04 -2.66; V -0.01 -0.04 2.66; V -1.55 2.27 0.00; V -2.77 -0.07 0.00; V 2.78 -0.04 0.00; V -1.37 -2.43 0.00; V 1.38 -2.43 0.00; V 0.56 3.14 0.00; N -2.79 1.49 1.34; N -2.79 1.49 -1.34; N 2.79 1.48 -1.38; N 2.79 1.48 1.38; N 0.01 -3.21 -1.32; N 0.01 -3.21 1.32"}, "path": {"about": "Energies here are r²SCAN's with the quicker settings, over form A, which is the lowest with the final ones. These hops can be repeated without end, and each round advances the guest by 2.36 Å along [2 1 0] on average.", "forms": {"A": {"energy, eV": 0.0, "form": "The guest is on a site of V, 0.15 Å from its centre. Empty site: V (2.5 Å from the guest)."}, "B": {"energy, eV": 0.34, "form": "The guest is on a site of V, 0.07 Å from its centre. Empty site: V (2.7 Å from the guest)."}, "C": {"energy, eV": 0.59, "form": "The guest is on a site of V, 0.01 Å from its centre. Empty site: V (4.7 Å from the guest)."}, "D": {"energy, eV": 0.63, "form": "The guest is on a site of V, 0.0 Å from its centre. Empty site: V (4.7 Å from the guest)."}}, "hops": [{"from": "B", "to": "C", "in which": "an atom of V moves 2.67 Å", "top, eV": 2.91}, {"from": "C", "to": "B", "in which": "an atom of V moves 2.67 Å", "top, eV": 2.91}, {"from": "B", "to": "D", "in which": "an atom of V moves 2.66 Å", "top, eV": 2.88}, {"from": "D", "to": "B", "in which": "an atom of V moves 2.66 Å", "top, eV": 2.88}, {"from": "B", "to": "B", "in which": "the guest moves 2.58 Å", "top, eV": 2.89}]}, "run_times": ["r²SCAN relaxation of the perfect supercell, in our DFT code (128 atoms): 50 s on 16 vCPUs (AMD EPYC).", "r²SCAN single points at the full cutoff, on the fine mesh with a search for lower electronic states, and on the coarse mesh, in our DFT code, 2 runs (127 to 128 atoms): 379 to 614 s each on 32 vCPUs (AMD EPYC).", "single points in PBEsol, RPBE, optB86b-vdW, in our DFT code, 2 runs (127 to 128 atoms): 97 to 128 s each on 8 vCPUs (AMD EPYC).", "relaxations of a reference crystal or molecule in each functional, in our DFT code, 8 runs (1 to 2 atoms): 7 to 26 s each on 8 vCPUs (AMD EPYC).", "a search for forms and paths with the learned potential PET-OMat-S 1.0, which only proposes structures (127 atoms): 597 s on 8 vCPUs (AMD EPYC).", "a stretch of the search for the lowest path, which is many r²SCAN relaxations and elastic bands, in our DFT code (127 atoms): 461 s on one H100.", "r²SCAN single points at the full cutoff, on the fine mesh with a search for lower electronic states, and on the coarse mesh, in our DFT code, 8 runs (127 to 128 atoms): 33 to 118 s each on one H100.", "single points in PBEsol, RPBE, optB86b-vdW, in our DFT code, 2 runs (127 to 128 atoms): 14 to 181 s each on one H100.", "a search for single sites' forms with the learned potential PET-OMat-S 1.0, which only proposes structures, 2 runs (127 to 128 atoms): 57 to 734 s each on 4 vCPUs (AMD EPYC, Intel Xeon).", "r²SCAN relaxations of one site, in our DFT code, 2 runs (127 to 128 atoms): 66 to 215 s each on 8 vCPUs (AMD EPYC, AMD EPYC 9755)."]}